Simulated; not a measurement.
{"formula": "SrO", "space_group": "Pm-3m", "property": "phonon spectrum", "method": {"name": "harmonic phonons by finite displacements in r²SCAN", "program": "Our DFT code for the forces and phonopy 4.13 for the interpolation, with our own scripts for the force constants and sums", "known_error": "In our tests of r²SCAN, 11 of 136 crystals with a measured structure had an imaginary mode, and in 7 crystals whose lowest mode was at 20i to 73i cm⁻¹, VASP's lay within 9 cm⁻¹ of it."}, "notes": ["The force constants are from frozen waves at 19 distinct wavevectors, on a superlattice that is at least 21 Å across.", "The LO–TO splitting is from Born charges and ε∞ found by perturbation theory in our DFT code with r²SCAN.", "The optical frequencies at Γ are without the shift of the longitudinal modes.", "The zone's boundary is listed only where a wave doubles the cell.", "The dispersion's lines are in the reciprocal axes of the conventional cell, and run from Γ up to the wave that doubles the primitive cell. A point with * is interpolated, which is least sure for the lowest branches, and can make a real mode imaginary. At ζ = 0 the longitudinal modes have their shift for that direction.", "A negative frequency is an imaginary one.", "The remaining notes are on the crystal's structure and ground state.", "The gap in r²SCAN is typically 20 to 30% too narrow, by our tests."], "caution": "Some of these results are doubtful; see the notes after them.", "structure": {"cell": {"a": 3.103}, "sites": [["Sr", "1a", 0, 0, 0], ["O", "1b", 0.5, 0.5, 0.5]], "relaxed_in": "r²SCAN", "starting_structure": "a calculated one from the Open Quantum Materials Database"}, "values": {"has_imaginary_modes": true, "most_imaginary_frequency_cm-1": -88, "most_imaginary_at": "M", "highest_frequency_cm-1": 461, "optical_frequencies_at_gamma_cm-1": [127, 127, 127], "highest_longitudinal_frequency_at_gamma_cm-1": 461, "frequencies_at_zone_boundary_cm-1": {"M": [-88, 57, 182, 182, 340, 340], "X": [-52, -52, 177, 177, 247, 457], "R": [163, 163, 163, 358, 358, 358]}, "dispersion_cm-1": {"(ζ, 0, 0)": {"ζ = 0": [0, 0, 0, 127, 127, 461], "ζ = 1/8*": [-7, -7, 96, 135, 135, 461], "ζ = 1/4": [-29, -29, 153, 153, 175, 460], "ζ = 3/8*": [-46, -46, 170, 170, 228, 458], "ζ = 1/2": [-52, -52, 177, 177, 247, 457]}, "(ζ, ζ, 0)": {"ζ = 0": [0, 0, 0, 127, 127, 461], "ζ = 1/8": [-20, 83, 93, 139, 182, 450], "ζ = 1/4": [-56, 136, 143, 157, 268, 417], "ζ = 3/8": [-80, 104, 170, 180, 322, 370], "ζ = 1/2": [-88, 57, 182, 182, 340, 340]}, "(ζ, ζ, ζ)": {"ζ = 0": [0, 0, 0, 127, 127, 461], "ζ = 1/8*": [79, 79, 88, 188, 188, 437], "ζ = 1/4": [124, 124, 133, 278, 278, 377], "ζ = 3/8*": [153, 153, 157, 338, 338, 341], "ζ = 1/2": [163, 163, 163, 358, 358, 358]}}, "density_of_states": {"bin_width_cm-1": 25, "percent_of_modes": [1, 3, 3, 4, 6, 9, 15, 9, 5, 5, 4, 3, 4, 4, 5, 3, 3, 4, 1], "percent_imaginary": 8.4}, "mean_frequency_cm-1": null, "zero_point_energy_meV_per_atom": null, "vibrational_entropy_J_per_K_mol_atoms": null, "isochoric_heat_capacity_J_per_K_mol_atoms": null}, "measured": ["Measured on SrO (Fm-3m): highest zone-centre phonon 227 cm⁻¹ (infrared dielectric response).", "Measured on SrO (Fm-3m): highest zone-centre phonon 224 cm⁻¹.", "Measured on SrO (Fm-3m): highest zone-centre phonon 224.2 cm⁻¹ (TO mode).", "Measured on SrO (Fm-3m): zone-centre LO phonon 487 cm⁻¹ (approximate, from high-frequency cut-off, second-order Raman).", "Measured on SrO (Fm-3m): zone-centre LO phonon 472 cm⁻¹."], "ground_state": {"method": "r²SCAN", "program": "our DFT code", "energy_above_hull_meV_per_atom": 381, "magnetic_order": "none"}, "notes_on_the_results": {"notes": ["There are imaginary modes at 9 of the 19 wavevectors that were calculated. The lowest calculated mode is 88i cm⁻¹ at M. It has 100% of its kinetic energy on Sr. Sr moves furthest. So the crystal would distort at 0 K, unless zero-point motion prevents it. Heat can make such a structure stable, which harmonic phonons can't show.", "The sums over the modes don't count as values, since they need every mode to be real. With every imaginary mode, which is 8.4% of all, taken as a real one of the same size, the sums over the zone give a mean frequency of 205 cm⁻¹, a zero-point energy of 38.2 meV per atom, and at 298 K an entropy of 31.9 and a heat capacity of 22.6 J/(K·mol of atoms).", "The remaining notes are on the crystal's structure and ground state.", "The crystal lies 381 meV per atom above another structure of this formula, a measured one (COD 7200689) in space group Fm-3m."]}, "run_times": {"this_property": ["Our DFT code, r²SCAN single point, 12 runs: from 5 s (2 atoms, 1,024 k-points) to 25 s (8 atoms, 256 k-points) on 4 vCPUs (AMD EPYC), summing to 3.4 min.", "Our DFT code, r²SCAN single point, 16 runs (16 atoms, 128 k-points): 10 to 17 s each on 16 vCPUs (AMD EPYC), summing to 3.8 min.", "Our DFT code, r²SCAN DFPT permittivity and Born charges with their ground state (2 atoms, 500 k-points, further k-points of its own for the field's response): 4 s on 4 vCPUs (Intel Xeon 6975P-C).", "phonopy, phonon spectrum and thermal properties from given force constants (2 atoms): 3 s on 4 vCPUs (AMD EPYC).", "phonopy, phonon density of states from given force constants (2 atoms): 8 s on 4 vCPUs (AMD EPYC).", "phonopy, phonon dispersion from given force constants (2 atoms): 2 s on 4 vCPUs (AMD EPYC).", "Together these used 75 vCPU-minutes."]}}